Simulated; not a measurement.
{"series": "Dopants on 12.5% of the Mo sites of 2H-MoSe₂ (2.0×10²¹ cm⁻³)", "what_changes": "the dopant", "about": "These values are gathered from the members' own records, and the series may have further members that aren't given here. A pair of members is compared in the methods that have both. The methods disagree on it if two put it in opposite orders, each by more than any stated margin, and it's otherwise too close to tell if one is within that margin. Signs are counted likewise. A percentage is null where the mean size is within the margin. Agreement between methods doesn't show that they're right.", "quantities": [{"quantity": "free electrons for each dopant, with holes negative", "methods_and_checks": ["Plane-wave PAW calculations in VASP 6.6.1 (our patched build) of ordered supercells with the undoped lattice, on r²SCAN's structures (with rVV10 in a layered host), with no spin–orbit coupling. Our own script unfolds their bands onto the host's."], "agreement": {"margin": 0.15, "all methods": {"on_each_pair's_order": {"agree": 3, "disagree": 0, "too_close_to_tell": 3}}, "TASK against r²SCAN": {"on_each_pair's_order": {"agree": 3, "disagree": 0, "too_close_to_tell": 3}, "mean_difference": 0.0, "mean_absolute_difference_as_percent_of_the_mean_size": 0.0}, "LAK against r²SCAN": {"on_each_pair's_order": {"agree": 3, "disagree": 0, "too_close_to_tell": 3}, "mean_difference": 0.0, "mean_absolute_difference_as_percent_of_the_mean_size": 0.0}, "HSE06 against r²SCAN": {"on_each_pair's_order": {"agree": 0, "disagree": 0, "too_close_to_tell": 1}, "mean_difference": 0.0, "mean_absolute_difference_as_percent_of_the_mean_size": 0.0}}}, {"quantity": "the change in the gap between the host's band edges, at the undoped lattice, in eV", "methods_and_checks": ["Plane-wave PAW calculations in VASP 6.6.1 (our patched build) of ordered supercells with the undoped lattice, on r²SCAN's structures (with rVV10 in a layered host), with no spin–orbit coupling. Our own script unfolds their bands onto the host's. None of these functionals has the carriers' dynamical screening, which narrows a real doped crystal's gap, and only the hybrid has part of their exchange. The gap's narrowing by carriers missed our check: for Si in β-Ga₂O₃ and Zn in GaAs, HSE06 gave only about 12% of that inferred from measurements, and the meta-GGAs about 5%. For 11 isovalent dopants in tetrahedral hosts and In₂O₃, HSE06's change of gap, with the lattice free, always had the measured sign, and a median error of 0.02 eV, or 18% (15 to 34% in the meta-GGAs). It missed our check on the differences between one host's dopants. The array's shape matters. For 147 dopants in two shapes of cell, scaled to one concentration, r²SCAN's change of gap differed by a median of 0.012 eV (28% of it), and for one in ten by over 0.04 eV, or more than its own size. The edges are the host's own, at Γ and at 0.54 of the way from Γ to K, and each is the mean of any states that the dopant splits, at one k-point of the cell. Its own states, a split-off one or another valley may lie further into the gap."], "agreement": {"margin": 0.01, "all methods": {"on_each_pair's_order": {"agree": 5, "disagree": 0, "too_close_to_tell": 1}}, "TASK against r²SCAN": {"on_each_pair's_order": {"agree": 5, "disagree": 0, "too_close_to_tell": 1}, "mean_difference": -0.0202, "mean_absolute_difference_as_percent_of_the_mean_size": 32.6}, "LAK against r²SCAN": {"on_each_pair's_order": {"agree": 5, "disagree": 0, "too_close_to_tell": 1}, "mean_difference": -0.00875, "mean_absolute_difference_as_percent_of_the_mean_size": 12.3}, "HSE06 against r²SCAN": {"on_each_pair's_order": {"agree": 0, "disagree": 0, "too_close_to_tell": 1}, "mean_difference": -0.0715, "mean_absolute_difference_as_percent_of_the_mean_size": 86.7}}}, {"quantity": "the change in the gap once the lattice is free, in eV", "methods_and_checks": ["Plane-wave PAW calculations in VASP 6.6.1 (our patched build) of ordered supercells with the undoped lattice, on r²SCAN's structures (with rVV10 in a layered host), with no spin–orbit coupling. Our own script unfolds their bands onto the host's. None of these functionals has the carriers' dynamical screening, which narrows a real doped crystal's gap, and only the hybrid has part of their exchange. The gap's narrowing by carriers missed our check: for Si in β-Ga₂O₃ and Zn in GaAs, HSE06 gave only about 12% of that inferred from measurements, and the meta-GGAs about 5%. For 11 isovalent dopants in tetrahedral hosts and In₂O₃, HSE06's change of gap, with the lattice free, always had the measured sign, and a median error of 0.02 eV, or 18% (15 to 34% in the meta-GGAs). It missed our check on the differences between one host's dopants. The array's shape matters. For 147 dopants in two shapes of cell, scaled to one concentration, r²SCAN's change of gap differed by a median of 0.012 eV (28% of it), and for one in ten by over 0.04 eV, or more than its own size. The edges are the host's own, at Γ and at 0.54 of the way from Γ to K, and each is the mean of any states that the dopant splits, at one k-point of the cell. Its own states, a split-off one or another valley may lie further into the gap. To that is added the undoped host's change of gap, in r²SCAN+rVV10, under the strain that would free the doped cell."], "agreement": {"margin": 0.01, "all methods": {"on_each_pair's_order": {"agree": 5, "disagree": 0, "too_close_to_tell": 1}}, "TASK against r²SCAN": {"on_each_pair's_order": {"agree": 5, "disagree": 0, "too_close_to_tell": 1}, "mean_difference": -0.02, "mean_absolute_difference_as_percent_of_the_mean_size": 18.5}, "LAK against r²SCAN": {"on_each_pair's_order": {"agree": 5, "disagree": 0, "too_close_to_tell": 1}, "mean_difference": -0.00825, "mean_absolute_difference_as_percent_of_the_mean_size": 6.6}, "HSE06 against r²SCAN": {"on_each_pair's_order": {"agree": 0, "disagree": 0, "too_close_to_tell": 1}, "mean_difference": -0.071, "mean_absolute_difference_as_percent_of_the_mean_size": 47.8}}}, {"quantity": "the holes' optical mass, in free electron masses", "methods_and_checks": ["Plane-wave PAW calculations in VASP 6.6.1 (our patched build) of ordered supercells with the undoped lattice, on r²SCAN's structures (with rVV10 in a layered host), with no spin–orbit coupling. Our own script unfolds their bands onto the host's. The masses missed our check against measured plasma energies: for 10 pairs of host and dopant, HSE06's median error was 32%, and the meta-GGAs' 19 to 34%. In HSE06, Mo in In₂O₃ got no mass, and counts as a miss. P in Ge was within 1%, Sn in In₂O₃ about 10% too light, C in GaAs 45% too heavy, and Nb in SrTiO₃ 65% too light. Two labs' masses for Al in ZnO themselves differ by a factor of 1.8. Between two shapes of cell, for 120 donors and acceptors in r²SCAN, the dopant's effect on the Fermi level differed by a median of 0.006 eV (2% of its depth), and for one in ten by over 0.04 eV (9%). Its effect on the mass differed by under 4% of the mass for nine in ten."], "agreement": {"margin": 0.09, "all methods": {"on_each_pair's_order": {"agree": 0, "disagree": 0, "too_close_to_tell": 3}}, "LAK against r²SCAN": {"on_each_pair's_order": {"agree": 0, "disagree": 0, "too_close_to_tell": 3}, "mean_difference": 0.028, "mean_absolute_difference_as_percent_of_the_mean_size": 3.3}, "HSE06 against r²SCAN": {"on_each_pair's_order": {"agree": 0, "disagree": 0, "too_close_to_tell": 1}, "mean_difference": -0.103, "mean_absolute_difference_as_percent_of_the_mean_size": 10.2}, "TASK against r²SCAN": {"on_each_pair's_order": {"agree": 0, "disagree": 0, "too_close_to_tell": 1}, "mean_difference": -0.0055, "mean_absolute_difference_as_percent_of_the_mean_size": 4.9}}}, {"quantity": "the holes' optical mass over that of the undoped host's rigid bands with as many, less one, in %"}, {"quantity": "the lattice's mean linear strain over the dopants' density, in Å³", "methods_and_checks": ["r²SCAN+rVV10 in VASP 6.6.1 (our patched build): the stress of an ordered supercell, relaxed at the undoped lattice, over the host's stiffness. Against measured lattices, for 17 dopants in Si, Ge, diamond, GaAs, GaSb and two oxides, the median error in the strain over the dopants' density was 0.25 Å³, or 9%, with every sign right, which passed our check. In those oxides, Nb's in SrTiO₃ was 1% too large, and Sn's in In₂O₃ 37% too small. It has no layered host. "]}, {"quantity": "the strain across c over the dopants' density, in Å³", "methods_and_checks": ["r²SCAN+rVV10 in VASP 6.6.1 (our patched build): the stress of an ordered supercell, relaxed at the undoped lattice, over the host's stiffness. Against measured lattices, for 17 dopants in Si, Ge, diamond, GaAs, GaSb and two oxides, the median error in the strain over the dopants' density was 0.25 Å³, or 9%, with every sign right, which passed our check. In those oxides, Nb's in SrTiO₃ was 1% too large, and Sn's in In₂O₃ 37% too small. It has no layered host. "]}, {"quantity": "the strain along c over the dopants' density, in Å³", "methods_and_checks": ["r²SCAN+rVV10 in VASP 6.6.1 (our patched build): the stress of an ordered supercell, relaxed at the undoped lattice, over the host's stiffness. Against measured lattices, for 17 dopants in Si, Ge, diamond, GaAs, GaSb and two oxides, the median error in the strain over the dopants' density was 0.25 Å³, or 9%, with every sign right, which passed our check. In those oxides, Nb's in SrTiO₃ was 1% too large, and Sn's in In₂O₃ 37% too small. It has no layered host. "]}]}